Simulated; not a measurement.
{"formula": "Y3Mg2RuIr2Zn", "space_group": "Amm2", "property": "electric field gradients and quadrupole couplings", "method": {"name": "r²SCAN", "program": "dft", "known_error": "These runs use's own PAW data, which differ from the ground state's."}, "notes": ["The gradients are for atoms at rest. Vzz is the tensor's principal value of largest size. A coupling is the size of eQVzz/h, for the isotope's tabulated quadrupole moment Q (Stone, IAEA, INDC(NDS)-0833, 2021). A site's number counts its element's sites in the structure's order.", "Spin–orbit coupling is left out, which can move the gradients at and beside Ir. In our tests it moved some heavy elements' by next to nothing, and Bi's in Bi₂Se₃ by over half.", "At Y1, Y2, Mg, Ru and Zn, a coarser mesh of k-points may change the gradient by up to a quarter, or by 0.04 × 10²¹ V/m² where it is small."], "caution": "Some of these results are doubtful; see the notes after them.", "structure": {"cell": {"a": 4.01, "b": 12.437, "c": 7.157}, "sites": [["Y", "2a", 0, 0, 0], ["Y", "4d", 0, 0.2017, 0.3691], ["Mg", "4e", 0.5, 0.1211, 0.6977], ["Ru", "2a", 0, 0, 0.5606], ["Ir", "4e", 0.5, 0.1657, 0.0756], ["Zn", "2b", 0.5, 0, 0.3336]], "relaxed_in": "r²SCAN", "starting_structure": "a calculated one from the Open Quantum Materials Database"}, "values": {"sites": {"Y1": {"Vzz_1e21_V_per_m2": 2.74, "asymmetry": 0.95}, "Y2": {"Vzz_1e21_V_per_m2": 4.03, "asymmetry": 0.42}, "Mg": {"Vzz_1e21_V_per_m2": -0.86, "asymmetry": 0.1, "isotope": "25Mg", "quadrupole_coupling_size_MHz": 4.15, "highest_NQR_line_MHz": 1.24}, "Ru": {"Vzz_1e21_V_per_m2": 3.91, "asymmetry": 0.56, "isotope": "101Ru", "quadrupole_coupling_size_MHz": 43.5, "highest_NQR_line_MHz": 12.4}, "Ir": {"Vzz_1e21_V_per_m2": 14.0, "asymmetry": 0.63, "Vzz_axis": "along a", "isotope": "191Ir", "quadrupole_coupling_size_MHz": 276, "highest_NQR_line_MHz": 147}, "Zn": {"Vzz_1e21_V_per_m2": 2.44, "asymmetry": 0.6, "isotope": "67Zn", "quadrupole_coupling_size_MHz": 7.21, "highest_NQR_line_MHz": 2.04}}}, "ground_state": {"method": "r²SCAN", "program": "dft", "energy_above_hull_meV_per_atom": 39, "magnetic_order": "none"}, "notes_on_the_results": {"notes": ["By Löwdin's projections in the DFT code, Ir's d orbitals hold 8.41 electrons, and dxy + dx²−y² − (dxz + dyz)/2 − dz² is +0.04, with z along the axis of Vzz. These counts move charge from anions to cations, so they compare only between sites with like neighbours, and to about 0.03 electron. A positive imbalance makes Vzz more positive, but uneven p orbitals, which aren't counted, often outweigh it.", "The gradient at Ir is less sure than the known error says.", "Where the asymmetry is near 1, Vzz's sign and axis say little."]}, "run_times": {"this_property": ["r²SCAN single point with electric field gradients (9 atoms, 2,448 k-points): 4.4 min on 4 vCPUs (Intel Xeon).", "r²SCAN single point with electric field gradients on a coarser k-mesh as a check (9 atoms, 1,080 k-points): 54 s on 4 vCPUs (Intel Xeon).", "r²SCAN single point (9 atoms, 528 k-points): 51 s on 4 vCPUs (AMD EPYC).", "Together these used 25 vCPU-minutes."]}}